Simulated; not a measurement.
{"material": "amorphous Sb₂₃Te₇₇", "family": "selector and phase-change alloys", "design": {"base": "Te", "second": "Sb", "second_percent": 23, "third": null, "third_percent": 0, "fourth": null, "fourth_percent": 0}, "nominal_atomic_percent": {"Sb": 23.0, "Te": 77.0}, "method": "One cell of this glass, which learned potentials quenched from the melt and DFT then relaxed. One cell's values scatter about the glass's. The melts were cooled under a load, which was chosen to bring six trial glasses near their measured densities. So fast a quench leaves more disorder than a real glass has, and the composition may really crystallise or unmix. VASP then calculated the cells in r²SCAN+rVV10 at one k-point, without spin. A cell counts as relaxed if no force is over 0.15 eV/Å. A learned potential proposes how the ions follow a strain or a field, and directions in which it slides are pinned. That can leave one cell's modulus a fifth too high. The moduli are Voigt's averages, an upper bound. Neighbours are counted within 0.4 Å of the sum of their covalent radii but not across four-membered rings, and their means are over the atoms. The mean bond length averages each kind of bond's median. The formation energy is from the elements' crystals and molecules, whose runs had their own cutoff and k-meshes, with no correction. The electrons' responses are plain r²SCAN's. The spectrum is of independent electrons on a finer mesh, with the empty bands raised by HSE06's shift. Tauc's line is fitted where α is 100,000 to 400,000 per cm. The index is at 1550 nm, from that spectrum alone. The index leaves out the defects' absorption, below the Tauc gap or under 0.25 eV in r²SCAN. A nearly gapless cell's index can be a fifth from the others'.", "check_against_measurements": {"summary": "Against measurements on chalcogenide films and glasses, this method's mean error, and its root-mean-square error in a change, were: density 3% low and 4% (32 cases, and 1 with no value); Young's modulus 14% low and 20% (32 cases); index 7% high and 11% (18 cases); dielectric constant κ 4% high and 24% (8 cases, and 2 with no value); Tauc gap 22% low and 29% (27 cases). Over amorphous materials of all sorts, they were 1% high and 2% for 50 bond lengths, and 1% high and 13% for 53 coordination numbers. Between like materials the Tauc gap did no better than predicting no change. There were too few cases to judge dielectric constant κ. No formation energy or thermal conductivity was compared.", "properties": {"density": {"bar": "met", "least_change_taken_as_resolved": "10%"}, "Young's modulus": {"bar": "missed, with an error in a change of 20%, against a bar of 13% and 44% for predicting no change", "least_change_taken_as_resolved": "22%"}, "refractive index": {"bar": "missed, with an error in a change of 11%, against a bar of 3.5% and 22% for predicting no change", "least_change_taken_as_resolved": "13%"}, "mean bond length": {"bar": "missed, with an error in a change of 2.7% among films, against a bar of 2% and 22% for predicting no change", "least_change_taken_as_resolved": "4%"}, "mean coordination number": {"bar": "missed, with an error in a change of 13% (15% among films), against a bar of 10% and 69% for predicting no change", "least_change_taken_as_resolved": "17%"}}, "failed": {"Tauc gap, between like materials": "an error in a change of 29%, against a bar of 9% and 24% for predicting no change"}}, "atoms_in_the_cell": {"Sb": 24, "Te": 79}, "density_g_per_cm3": 5.911, "youngs_modulus_gpa": 21.149, "mean_coordination": 2.66, "mean_bond_length_angstrom": 2.925, "formation_energy_ev_per_atom": 0.04, "refractive_index": 5.187, "bulk_modulus_gpa": 19.504, "shear_modulus_gpa": 8.016, "hse06_gap_between_levels_at_gamma_ev": 0.269, "failures": ["It gave no response to a field. Its gap in r²SCAN is under 0.25 eV, which is too narrow for a finite field."], "structure_from_the_learned_potential": {"cubic_cell_side_angstrom": 15.135, "positions_angstrom": {"Sb": [[5.175, 13.092, 8.089], [15.006, 7.607, 6.37], [0.617, 3.217, 7.717], [14.851, 13.306, 13.477], [4.548, 3.374, 14.284], [3.254, 11.838, 11.633], [11.341, 7.488, 15.037], [9.099, 10.896, 1.608], [0.383, 6.265, 10.428], [3.872, 9.335, 4.85], [4.46, 14.456, 0.046], [1.777, 0.014, 5.065], [0.428, 9.213, 13.437], [4.222, 3.942, 9.766], [4.031, 7.343, 12.909], [7.849, 5.844, 12.597], [14.325, 12.357, 9.511], [8.704, 4.682, 1.281], [0.344, 5.407, 14.744], [8.124, 13.578, 4.422], [8.893, 8.511, 5.817], [7.482, 0.66, 12.931], [11.65, 14.781, 5.008], [9.135, 1.974, 6.155]], "Te": [[2.558, 4.843, 12.416], [4.464, 13.205, 3.077], [9.111, 14.262, 6.964], [3.186, 0.922, 13.141], [10.294, 11.533, 10.729], [6.263, 7.677, 3.99], [6.081, 11.622, 5.304], [7.067, 4.239, 3.837], [12.067, 14.476, 12.369], [13.719, 3.93, 9.795], [2.188, 3.733, 1.412], [2.413, 6.822, 4.393], [11.928, 1.927, 6.644], [6.439, 9.962, 10.617], [4.075, 5.575, 2.516], [14.244, 8.404, 8.958], [5.866, 6.89, 10.677], [14.742, 8.511, 2.686], [2.197, 14.688, 1.722], [2.319, 2.816, 5.121], [13.818, 13.017, 5.951], [0.923, 11.104, 2.82], [7.969, 12.915, 13.496], [0.121, 4.16, 3.744], [13.657, 12.938, 1.913], [1.071, 13.925, 11.078], [8.526, 3.083, 9.289], [3.87, 10.384, 1.913], [13.736, 7.059, 12.776], [10.195, 11.536, 4.133], [12.987, 8.984, 4.87], [7.618, 12.631, 10.466], [11.148, 8.697, 7.698], [10.256, 8.498, 10.844], [5.412, 10.33, 13.149], [13.582, 11.091, 11.914], [4.953, 14.183, 10.824], [12.106, 2.113, 12.92], [4.119, 0.366, 6.742], [6.237, 3.249, 11.952], [7.82, 13.346, 1.202], [11.53, 14.314, 0.492], [6.13, 1.456, 0.928], [13.417, 5.865, 1.776], [11.066, 3.607, 2.96], [6.219, 5.897, 14.994], [9.042, 8.562, 13.391], [2.112, 5.596, 8.065], [7.736, 10.551, 7.325], [9.461, 1.235, 3.307], [0.129, 14.96, 7.355], [9.523, 7.306, 2.106], [13.055, 10.309, 0.599], [11.477, 11.554, 8.216], [2.432, 1.733, 9.485], [0.705, 1.115, 14.705], [10.647, 5.564, 10.84], [1.669, 11.244, 5.55], [5.53, 0.551, 4.252], [13.694, 5.085, 6.018], [9.463, 1.764, 14.547], [9.075, 0.641, 10.5], [6.451, 9.33, 1.653], [13.115, 1.71, 0.893], [2.929, 11.498, 8.343], [6.163, 2.558, 7.931], [11.108, 5.651, 8.074], [4.19, 8.572, 7.672], [2.183, 8.724, 11.16], [13.981, 0.47, 3.323], [12.65, 14.673, 9.608], [5.264, 6.202, 6.5], [10.931, 11.637, 14.468], [2.157, 11.899, 14.277], [1.936, 7.668, 0.292], [14.832, 2.538, 11.938], [10.65, 4.912, 14.111], [7.932, 6.333, 7.488], [9.48, 4.906, 5.066]]}}, "structure_relaxed_by_dft": {"cubic_cell_side_angstrom": 15.401, "positions_angstrom": {"Sb": [[5.263, 13.495, 8.421], [15.192, 7.656, 6.454], [0.842, 3.326, 7.908], [15.17, 13.511, 13.698], [4.629, 3.477, 14.459], [3.362, 11.811, 12.053], [11.486, 7.374, 15.152], [9.114, 11.148, 1.582], [0.419, 6.319, 10.568], [3.809, 9.486, 4.913], [4.493, 14.84, 0.044], [2.018, 0.104, 5.448], [0.239, 9.321, 13.656], [4.411, 4.207, 10.065], [3.932, 7.428, 13.031], [7.936, 5.849, 12.744], [14.604, 12.47, 9.8], [8.727, 4.711, 1.295], [0.371, 5.503, 15.063], [8.106, 13.776, 4.507], [9.026, 8.935, 5.872], [7.699, 0.579, 13.137], [11.98, 14.903, 4.952], [9.412, 1.968, 6.183]], "Te": [[2.532, 4.897, 12.504], [4.522, 13.703, 3.242], [9.321, 14.56, 6.926], [3.178, 0.983, 13.351], [10.375, 11.796, 11.041], [6.32, 8.0, 3.976], [6.124, 11.974, 5.628], [7.225, 4.477, 3.993], [12.375, 14.691, 12.611], [14.113, 3.957, 10.002], [2.421, 3.977, 1.403], [2.308, 7.085, 4.28], [12.239, 1.833, 6.527], [6.41, 10.111, 10.76], [4.249, 5.754, 2.667], [14.232, 8.202, 9.033], [5.8, 6.91, 10.78], [14.883, 8.69, 2.708], [2.357, 15.11, 1.844], [2.389, 2.945, 5.257], [14.159, 13.439, 6.23], [0.737, 11.289, 3.101], [7.944, 13.121, 13.824], [0.162, 4.203, 3.844], [13.997, 12.838, 1.576], [1.172, 13.992, 11.264], [8.994, 2.844, 9.433], [3.672, 10.777, 2.183], [13.987, 7.079, 12.911], [10.198, 11.719, 4.15], [13.172, 9.029, 4.974], [7.609, 12.735, 10.733], [11.293, 9.09, 7.717], [10.397, 8.708, 10.896], [5.533, 10.299, 13.39], [13.676, 11.327, 12.216], [4.955, 14.304, 11.202], [12.447, 2.052, 13.072], [4.335, 0.69, 7.068], [6.464, 3.276, 12.135], [8.1, 13.741, 1.237], [11.717, 14.427, 0.34], [6.128, 1.619, 0.779], [13.724, 5.921, 1.745], [11.113, 3.634, 2.929], [6.267, 5.993, 15.15], [9.343, 8.646, 13.51], [2.31, 5.75, 8.239], [7.895, 10.906, 7.504], [9.685, 1.243, 3.318], [0.316, 15.302, 7.683], [9.567, 7.377, 1.874], [12.964, 10.119, 0.665], [11.589, 11.815, 8.505], [2.598, 1.716, 9.561], [0.702, 0.996, 14.886], [10.771, 5.824, 10.916], [1.779, 11.505, 5.871], [5.777, 0.575, 4.501], [14.003, 5.062, 6.077], [9.785, 1.653, 14.712], [9.077, 0.316, 10.604], [6.322, 9.855, 1.766], [13.421, 1.423, 0.94], [3.068, 11.75, 8.468], [6.541, 3.15, 8.15], [11.136, 5.439, 8.227], [4.421, 8.786, 7.73], [2.055, 8.942, 11.363], [14.32, 0.037, 3.243], [12.813, 14.699, 9.741], [5.525, 6.501, 6.545], [11.016, 11.742, 14.68], [2.125, 12.014, 14.603], [1.9, 7.813, 0.182], [15.15, 2.453, 12.142], [10.561, 4.746, 14.322], [8.244, 6.588, 7.491], [9.717, 5.084, 5.07]]}}, "run_times": ["melt and quench on a learned NEP in LAMMPS, and an anneal on PET-MAD-S 1.6, 6 runs (97 to 103 atoms): 736 to 1,115 s each on 4 vCPUs (AMD EPYC, Intel Xeon).", "r²SCAN+rVV10 relaxation in VASP, 5 runs (97 to 103 atoms): 1,164 to 1,839 s each on 16 vCPUs (AMD EPYC, Intel Xeon).", "a step, with no result, 4 runs: 85 to 162 s each on 16 vCPUs (AMD EPYC, Intel Xeon).", "r²SCAN+rVV10 elastic constants in VASP, 5 runs (97 to 103 atoms): 1,075 to 1,729 s each on 16 vCPUs (AMD EPYC, Intel Xeon).", "HSE06 levels in VASP, 4 runs (97 to 103 atoms): 198 to 312 s each on 16 vCPUs (AMD EPYC, Intel Xeon).", "r²SCAN optical spectrum in VASP, 4 runs (97 to 103 atoms): 536 to 1,125 s each on 16 vCPUs (AMD EPYC, Intel Xeon)."]}